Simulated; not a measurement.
{"formula": "IrSi3", "space_group": "P6_3mc", "property": "relaxed structure and ground state", "method": {"name": "PBE", "program": "dft", "in_general": "The crystal is relaxed with density functional theory in a plane-wave PAW code, using PBE, a GGA functional, with spin. DFT starts from a learned potential's guess (PET-MAD or PET-OMat) where that lies near the starting structure, and from the starting structure too where the guess goes far. A few collinear magnetic orders are tried wherever a moment survives, and the relaxation keeps the starting symmetry unless such an order lowers it. All this is at 0 K, for perfectly ordered crystals, without zero-point energy, spin–orbit coupling, a Hubbard U or long-range dispersion forces."}, "structure": {"cell": {"a": 4.778, "c": 6.425}, "sites": [["Ir", "2b", "1/3", "2/3", 0], ["Si", "6c", 0.1669, 0.8331, 0.325]], "relaxed_in": "PBE", "starting_structure": "a calculated one from the Materials Project", "before_relaxation": {"space_group": "P6_3mc", "cell": {"a": 4.778, "c": 6.423}, "sites": [["Ir", "2b", "1/3", "2/3", 0], ["Si", "6c", 0.1673, 0.8327, 0.3268]]}}, "values": {"volume_Å3_per_atom": 15.88, "density_g_per_cm3": 7.23, "formation_energy_eV_per_atom": 0.08, "band_gap_eV": 0.0, "magnetic_order": "none"}, "notes_on_the_results": {"notes": ["Relaxed IrSi₃: space group P6_3mc, 8 atoms in the primitive cell, 15.88 Å³ per atom, 7.23 g/cm³", "Neighbours: Ir has 9 Si (3 at 2.50 and 6 at 2.64 Å). Si has 4 Si at 2.39 Å and 3 Ir (1 at 2.50 and 2 at 2.64 Å).", "Formation energy: 0.080 eV per atom, from fcc Ir (space group Fm-3m) and Si (space group Fd-3m).", "Magnetism: no moments. No lower state came from starting with parallel or opposed spins.", "Band gap (PBE): none, so it is a metal. The density of states at the Fermi level, averaged over about 0.1 eV, is 0.79 per eV per atom."]}, "run_times": {"this_calculation": ["The learned potential PET-MAD, first guess at the structure, which DFT may not use (8 atoms): 11 s on 4 vCPUs (Intel Xeon).", "PBE single point, 9 runs: from 4 s (8 atoms, 384 k-points, light settings) to 17 s (16 atoms, 192 k-points, spin-polarised, light settings) on 4 vCPUs (AMD EPYC), summing to 77 s.", "PBE single point (16 atoms, 192 k-points, spin-polarised, light settings): 8 s on 16 vCPUs (AMD EPYC).", "PBE relaxation (8 atoms, 384 k-points, 6 steps): 8 s on 4 vCPUs (AMD EPYC).", "PBE single point with band energies (8 atoms, 384 k-points, bands at 152 k-points): 11 s on 4 vCPUs (AMD EPYC).", "Together these used 9.3 vCPU-minutes."]}}